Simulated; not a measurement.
{"subject": "Segregation of N as an interstitial to the coincidence interface of Al-terminated θ-CuAl2(001) with Ta-terminated WC-type TaN(0001)", "series": ["Guests as interstitials at the coincidence interface of Al-terminated θ-CuAl2(001) with Ta-terminated WC-type TaN(0001), in which the guest changes", "N as an interstitial at the interfaces of CuAl2 (θ phase), in which the other material or the faces that meet changes"], "method": "Plane-wave PAW r²SCAN, at a cutoff of 510 eV, with no spin–orbit coupling, zero-point energy or entropy. The periodic cell has 198 sites and one guest for every 1.08 nm² of the interface, 8.5 Å from its images. Its size is fixed, and its second interface, whose atoms are held, is 13.0 Å away across the CuAl2. The learned potential PET-MAD proposed forms at the interface from 66 starts. r²SCAN relaxed 7 of those forms, mostly the likeliest to be lowest. The perfect crystal, in a cell of 96 sites, was searched likewise. The potential also started the guest on the host's sites, with that atom pushed into a hole or onto the face, and in further holes. Forms that DFT found lower from those are included. Throughout, the perfect crystal included, the guest is an added atom. It may prefer another sort of site, which isn't compared here. A guest beside a vacancy wasn't tried, and a large one may lie lower there. Nor was it tried on the sites of the TaN or inside that, where it may lie lower. Relaxations ran to 0.015 eV/Å, looser than the program's default, on 4 k-points with a Gaussian smearing of 0.25 eV. Each energy is a single point on 22 k-points, at a smearing of 0.15 eV, with a search for lower electronic states, extrapolated to no smearing. In those the program solves a few k-points and interpolates to the rest, which isn't its default, and the search's trials take a coarser mesh. The other cells' meshes are about as dense. The other methods are such single points on r²SCAN's lowest structures, scaled to their own volume of CuAl2: PBEsol (480 eV, lengths × 1.0011) and RPBE (480 eV, lengths × 1.0199). Neighbours are an element's atoms up to 1.25 times as far as its nearest. A Bader charge is left out where the program warned that the basins are ill-defined. A segregation energy is a form's energy less that of the guest's lowest form in the perfect crystal, so a negative one means that the interface binds it. Whether the guest would dissolve or precipitate isn't tested.", "known_errors": "In our tests on 6 cases at interfaces, twice the area moved the lowest segregation energy by 0.04 eV on average (8% of the mean size, and at most 0.11 eV), and the change in the work of separation by 0.07 eV on average (8% of the mean size, and at most 0.18 eV). Harder searches on other potentials found a form over 0.05 eV lower, in the bulk or at the interface, in none of 20 random cases, and on the faces in 4 of 20. None of those tests had a compound wire or SiO2. An added guest in a conducting compound has many forms. ", "lab_check": "Too few measurements could be compared to pass or fail our segregation energies at interfaces. Against the only one, a loosely measured enthalpy at Al's interface with Al₂O₃, r²SCAN bound the guest too weakly, by 57% of the measured size.", "clean_interface": {"method": "r²SCAN", "surface_cells_of_wire_and_partner": [3, 15], "angle_between_their_shortest_lattice_vectors_deg": 15.0, "wire_strain_percent": 0, "partner_principal_strains_percent": [0.1, -3.7], "wire_thickness_A": 13.0, "partner_thickness_A": 11.0, "wire_atoms_in_a_full_layer": 18, "wire_atoms_added_at_the_interface": 3, "wires_outer_layers": [{"atoms": 15, "spacing_from_the_partners_first_layer_A": 2.29}], "pairs_across_the_interface": {"Al-N": {"shortest_A": 3.65}, "Al-Ta": {"shortest_A": 2.73, "within_3.49_A": {"pairs_per_nm2": 41.7, "mean_A": 2.83}}, "Cu-Ta": {"shortest_A": 4.0}}, "work_of_separation_J_m2": 4.26, "parted_face": "The faces keep the interface's own arrangement or number of atoms, so they aren't both perfect.", "work_of_adhesion_against_a_perfect_face_J_m2": 3.75, "work_of_parting_one_layer_within_the_wire_J_m2": 2.36, "found_by": "learned potentials' searches over translations and the number of the wire's formula units, with the lowest forms relaxed in r²SCAN. The orientation and termination were chosen, and the interface was kept sharp.", "antisites": "Unlike atoms of the wire have changed places beside the clean interface, so some may lie on the other element's sites. Sites here are named by their atoms in the clean cell. So a guest or vacancy in such an atom's place is really on the other sublattice, and its binding includes that antisite's removal, while the other element in its place restores the crystal's order."}, "in_the_perfect_crystal": [{"form": "interstitial", "r²SCAN": {"nearest_site_of_the_clean_cell_A": 1.8, "guest_to_neighbours_A": {"Al": [1.89, 1.89, 1.89, 1.89]}, "guest_Voronoi_volume_A3": 10.2, "largest_move_of_the_host_A": 0.15}}], "at_the_interface": [{"form": "interstitial, 3.0 Å from the plane", "such_places_per_nm2": 0.93, "r²SCAN": {"nearest_site_of_the_clean_cell_A": 1.63, "guest_to_neighbours_A": {"Al": [1.86, 1.87, 1.88, 1.96]}, "guest_Voronoi_volume_A3": 11.1, "largest_move_of_the_host_A": 0.94, "guest_Bader_charge_e": -2.54, "segregation_energy_eV": -0.46}}, {"form": "interstitial, 3.0 Å from the plane", "such_places_per_nm2": 0.93, "r²SCAN": {"nearest_site_of_the_clean_cell_A": 1.62, "guest_to_neighbours_A": {"Al": [1.86, 1.87, 1.88, 1.98]}, "guest_Voronoi_volume_A3": 11.1, "largest_move_of_the_host_A": 0.8, "segregation_energy_eV": -0.41}}, {"form": "interstitial, 1.9 Å from the plane", "such_places_per_nm2": 0.93, "r²SCAN": {"nearest_site_of_the_clean_cell_A": 1.69, "guest_to_neighbours_A": {"Al": [1.87, 1.88, 1.92, 1.96]}, "guest_Voronoi_volume_A3": 10.9, "largest_move_of_the_host_A": 0.38, "guest_Bader_charge_e": -2.53, "segregation_energy_eV": -0.31}}, {"form": "interstitial, 1.8 Å from the plane", "such_places_per_nm2": 0.93, "r²SCAN": {"nearest_site_of_the_clean_cell_A": 1.68, "guest_to_neighbours_A": {"Al": [1.87, 1.89, 1.9, 1.92]}, "guest_Voronoi_volume_A3": 10.5, "largest_move_of_the_host_A": 0.55, "segregation_energy_eV": -0.06}}, {"form": "interstitial, 1.8 Å from the plane", "such_places_per_nm2": 0.93, "r²SCAN": {"nearest_site_of_the_clean_cell_A": 1.64, "guest_to_neighbours_A": {"Al": [1.87, 1.89, 1.91, 1.94]}, "guest_Voronoi_volume_A3": 10.5, "largest_move_of_the_host_A": 1.58, "guest_Bader_charge_e": -2.53, "segregation_energy_eV": 0.08}}, {"form": "interstitial, 1.9 Å from the plane", "such_places_per_nm2": 0.93, "r²SCAN": {"nearest_site_of_the_clean_cell_A": 1.68, "guest_to_neighbours_A": {"Al": [1.9, 1.92, 1.95, 1.99], "Cu": [2.46]}, "guest_Voronoi_volume_A3": 10.4, "largest_move_of_the_host_A": 0.78, "segregation_energy_eV": 0.35}}], "lowest_form": {"segregation_energy_eV": {"r²SCAN": -0.46, "PBEsol": -0.47, "RPBE": -0.49}, "agreement": "The methods agree on the sign. In r²SCAN, PBEsol and RPBE the interface binds the guest. They span 0.03 eV, or 6% of the largest."}, "cohesion": {"method": "The cell is parted between its two materials by 13 Å of vacuum, with a dipole correction, and relaxed. The change in the work of separation is the guest's energy on the faces less that in its lowest form at the interface (Rice and Wang's measure), so a positive one strengthens it and a negative one embrittles it. This is ideal brittle parting, with no plasticity, and it matters only as far as the guest gathers there. r²SCAN relaxed 13 of the potential's forms on the faces. The two materials stay joined at the cell's second interface.", "lab_check": "This sort missed its lab check, of the sign of a guest's effect on adhesion. With the guest in the lowest form that counted on either face, r²SCAN (in some cases r²SCAN+rVV10) had the right sign in 12 of 13 cases where it lowers a measured adhesion, and in 6 of 11 where it raises one (3 of 11 before we found values on oxides' faces unsound, and stopped counting them). With the guest kept on the wire's face those were 9 of 13 and 9 of 11. Most of the measurements are loose, and a bare face can be far more reactive than a real one.", "doubts": ["Some of these results are doubtful; see the notes after them."], "with_the_guest_on_the_face_of_the_wire": {"form": "added, 0.3 Å beneath the outermost plane of the face of CuAl2", "r²SCAN": {"guest_to_neighbours_A": {"Al": [1.82, 1.83, 1.83]}, "largest_move_of_the_host_A": 0.26, "change_in_work_function_eV": 0.15, "segregation_energy_eV": -0.44}, "change_in_work_of_separation_eV_per_guest": {"r²SCAN": 0.01, "PBEsol": 0.03, "RPBE": -0.02}, "at_this_coverage": {"r²SCAN": {"J_m2": 0.0, "percent_of_the_clean_work": 0.0}}, "agreement": "In r²SCAN, PBEsol and RPBE the value is within 0.05 eV of zero."}, "with_the_guest_on_the_face_of_the_other_material": {"form": "added, 1.2 Å beyond the outermost plane of the face of TaN", "r²SCAN": {"guest_to_neighbours_A": {"Ta": [2.0, 2.02, 2.03], "N": [2.67]}, "largest_move_of_the_host_A": 0.14, "guest_Bader_charge_e": -1.47, "change_in_work_function_eV": -0.02, "segregation_energy_eV": -1.34}, "change_in_work_of_separation_eV_per_guest": {"r²SCAN": -0.88, "PBEsol": -0.94, "RPBE": -1.01}, "at_this_coverage": {"r²SCAN": {"J_m2": -0.13, "percent_of_the_clean_work": -3.1}}, "agreement": "The methods agree on the sign. In r²SCAN, PBEsol and RPBE it lowers the work of separation of the interface. They span 0.13 eV, or 13% of the largest."}, "notes_on_the_results": {"doubts": ["In r²SCAN, on the faces, the cell without the guest is magnetic, which may be an artefact.", "The clean CuAl2 parts more easily within itself, so this isn't where the joint would break, and its own atoms may also gain by staying on the other face.", "So its faces are metastable, and the value of a guest that disturbs them is unsure by up to about 1.5 eV."]}}, "structure": {"about": "The lowest form at the interface, relaxed in r²SCAN, in Å, from the guest outwards. The interface is normal to z.", "cell": [[6.001, 6.001, 0.0], [-12.001, 6.001, 0.0], [-0.927, -0.064, 23.993]], "atoms": "N 0.00 0.00 0.00; Al -0.91 -1.47 -0.69; Al 1.38 0.63 -1.09; Al 0.16 -0.23 1.86; Al -0.99 1.59 -0.57; Cu -2.47 0.27 -2.10; Cu 0.89 3.13 0.23; Al -0.75 2.56 1.94; Al -2.62 0.52 1.95; Al 2.27 1.67 1.84; Al -1.83 -2.29 1.88; Al 2.82 -1.85 -1.07; Cu 0.69 -2.76 -2.12; Cu 3.57 0.30 0.03; Al -0.41 1.16 -3.36; Al 2.93 -1.10 1.87; Al 0.90 -3.12 1.81; Cu 0.63 3.05 -2.10; Cu -3.34 1.75 -0.08; Al 1.56 -0.76 -3.40; Al -3.79 -0.81 -0.41; Al -1.43 -1.79 -3.29; Cu -0.53 -4.07 -0.36; Al 3.12 2.64 -0.83; Cu 3.64 0.34 -2.28; Ta -1.00 0.91 4.16; Ta 1.79 0.11 4.14; Ta -0.20 -1.89 4.15; Al 2.69 2.34 -3.47; Cu -2.45 0.24 -4.52; Al -3.46 3.37 1.86; Ta 1.00 2.91 4.18; Al 1.67 -4.81 -1.07; Al -4.61 -1.39 2.00; Ta -3.00 -1.09 4.20; Al -3.43 2.26 -3.32; Al 4.98 0.92 1.90; Cu 0.55 -2.81 -4.61; Cu -5.11 0.98 -1.56; Al -3.36 4.17 -1.06; Al -1.49 4.10 -3.34; Cu 0.57 3.24 -4.49; Ta 2.59 -2.70 4.13; N 0.19 -0.28 5.62; Al -0.40 -0.71 -5.58; Al -4.51 -0.71 -3.36; Al 2.65 -3.74 -3.45; Al 3.81 -3.91 1.80; Al 5.65 -0.76 -0.93; Al -5.35 1.35 1.84; Ta -1.81 3.72 4.16; Ta -3.80 1.72 4.19; Al 1.54 1.21 -5.60; Cu 3.66 0.33 -4.67; Al 4.58 -1.72 -3.47; Ta 3.80 2.12 4.15; Al 4.58 -3.84 -1.09; Cu -5.38 3.07 0.02; N -0.61 2.52 5.63; N -2.61 0.52 5.64; Ta 4.59 -0.69 4.16; N 2.19 1.72 5.62; Ta 0.60 -4.69 4.14; N -1.80 -2.28 5.63; Al 5.76 -1.82 1.93; Al -1.60 2.42 -5.70; N 2.98 -1.09 5.62; Al 2.63 -1.78 -5.63; N 0.99 -3.08 5.61; Al -6.54 -0.98 -0.85; Al 5.70 1.23 -3.38; Al -3.18 -1.96 -5.65; Cu -5.45 3.33 -2.33; Ta -5.81 -0.27 4.16; Ta -1.00 0.91 7.07; Ta 1.79 0.11 7.07; Ta -0.20 -1.89 7.07; Cu -2.48 0.07 -6.90; Al -4.41 1.21 -5.73; N -3.41 3.33 5.63; Cu 0.75 -2.44 -6.98; N -4.62 -1.48 5.64; Al -6.42 1.22 -3.58; N 4.99 0.92 5.62; Al -7.33 -0.74 1.92; Ta -4.60 4.51 4.16; Al -0.11 0.96 -7.62; Cu 0.76 3.33 -6.89; Ta 1.00 2.91 7.07; Cu 3.28 0.08 -7.01; Ta -3.00 -1.09 7.07; Al 1.61 -4.75 -5.95; N 3.78 -3.87 5.62; Cu -5.36 3.31 -4.72; N -5.42 1.33 5.63; Ta 2.59 -2.68 7.06; Al 7.79 0.11 1.86; Al 4.45 -3.61 -5.68; Ta -1.81 3.72 7.06; Ta -6.61 2.51 4.15; Ta -3.81 1.72 7.06; Al 5.57 -0.76 -5.99; N 5.79 -1.88 5.62; Ta 3.80 2.11 7.07; Al 4.77 2.05 -6.51; Al 7.53 -0.70 -3.52; Ta 4.59 -0.68 7.07; Cu -8.48 0.24 0.13; Ta 0.59 -4.68 7.07; Al -6.32 -0.74 -5.67; N 0.19 -0.29 8.53; Al -3.55 4.37 -6.43; Cu -8.41 0.17 -2.31; Al -0.88 -1.45 -8.73; N -0.61 2.51 8.52; N -2.60 0.52 8.52; N 2.19 1.71 8.52; Al 1.87 -1.03 -8.74; N -1.81 -2.29 8.52; N 2.99 -1.09 8.53; N 0.99 -3.09 8.53; Ta -5.81 -0.28 7.07; Al 2.31 1.74 -8.71; N -7.41 -0.68 5.63; Cu -2.01 0.65 -9.10; Cu -5.66 2.94 -7.04; Cu 0.21 2.87 -9.10; Al -2.29 3.14 -8.74; Ta -4.61 4.52 7.06; Ta -8.60 0.52 4.18; N 7.79 0.13 5.62; Al -3.71 -1.42 -8.75; Cu 0.14 -3.59 -8.92; Al 2.49 -3.76 -8.54; Cu -8.45 0.14 -4.71; N -3.41 3.32 8.51; Al -4.34 1.28 -8.64; N -4.61 -1.48 8.52; Al 4.61 -1.64 -8.54; N 4.99 0.92 8.53; Cu 4.45 0.73 -8.92; Ta -6.61 2.52 7.06; Ta -1.00 0.91 9.99; N 3.79 -3.88 8.52; Ta 1.79 0.11 9.98; Ta -0.20 -1.89 9.98; N -5.41 1.32 8.51; Ta 0.99 2.91 9.97; N 5.78 -1.88 8.51; Ta -3.00 -1.09 9.97; Ta 2.59 -2.69 9.99; Cu -8.07 0.48 -7.02; Ta -1.80 3.71 9.95; Ta -3.80 1.71 9.95; Al -6.42 -0.81 -8.64; Cu -4.75 3.76 -9.00; Ta 3.80 2.11 9.98; Al 6.77 0.09 -8.53; Al 5.02 -4.18 -8.78; Cu -2.89 5.62 -9.00; Ta 4.59 -0.69 9.99; Ta 0.59 -4.69 9.99; Ta -0.07 0.95 -11.03; Ta -8.61 0.52 7.06; Ta 0.71 -1.85 -11.12; N -7.41 -0.68 8.51; Ta -2.10 -1.03 -11.15; N 0.19 -0.29 11.43; Ta 2.74 0.17 -11.11; Ta -5.81 -0.29 9.96; N 7.79 0.12 8.51; Ta -2.92 1.80 -11.16; Ta 1.91 2.98 -11.15; N -0.61 2.51 11.42; N -2.60 0.52 11.43; N 2.19 1.71 11.40; N -1.81 -2.28 11.40; Ta -0.92 3.80 -11.17; Ta -4.61 4.52 9.95; Ta 3.53 -2.65 -11.02; N 3.00 -1.10 11.45; N 1.01 -3.10 11.45; Ta 1.54 -4.64 -11.07; Ta -4.90 -0.22 -11.09; Ta -6.61 2.51 9.96; Ta 4.68 2.20 -11.11; N -3.41 3.32 11.36; N -4.62 -1.47 11.39; Ta 5.53 -0.66 -11.07; N 4.99 0.92 11.45; Ta -3.67 4.55 -11.18; N 3.79 -3.88 11.41; N -5.41 1.31 11.38; Ta -5.68 2.54 -11.14; N 5.79 -1.90 11.40; Ta -8.61 0.52 9.96; Ta -7.66 0.56 -11.15; N -7.40 -0.68 11.38; N 7.80 0.11 11.40"}, "run_times": ["relaxations with the learned potential PET-MAD, which propose the guest's sites, 4 runs (96 to 198 atoms): 116 to 831 s each on 16 vCPUs (AMD EPYC, Intel Xeon).", "r²SCAN relaxation, 3 runs (96 to 97 atoms): 94 to 224 s each on 8 vCPUs (AMD EPYC).", "r²SCAN single point, with a search for lower electronic states, in the DFT code, 2 runs (96 to 97 atoms): 359 to 443 s each on 8 vCPUs (AMD EPYC).", "PBEsol stresses of the perfect crystal, for its lattice, in the DFT code (6 atoms): 51 s on 16 vCPUs (AMD EPYC).", "PBEsol single point, with a search for lower electronic states, in the DFT code, 2 runs (96 to 97 atoms): 176 to 186 s each on 8 vCPUs (AMD EPYC, Intel Xeon).", "RPBE stresses of the perfect crystal, for its lattice, in the DFT code (6 atoms): 49 s on 16 vCPUs (AMD EPYC).", "RPBE single point, with a search for lower electronic states, in the DFT code, 2 runs (96 to 97 atoms): 215 to 235 s each on 8 vCPUs (AMD EPYC).", "r²SCAN relaxation, 20 runs (198 to 199 atoms): 16 to 77 s each on one H100.", "r²SCAN relaxation, 16 runs (198 to 199 atoms): 352 to 2,430 s each on 16 vCPUs (AMD EPYC, Intel Xeon, Intel Xeon 6975P-C).", "r²SCAN single point, with a search for lower electronic states, in the DFT code, 5 runs (198 to 199 atoms): 80 to 464 s each on one H100.", "r²SCAN single point, with a search for lower electronic states, in the DFT code, in which at least one calculation stopped for want of memory, 3 runs: 247 to 357 s each on 16 vCPUs (Intel Xeon).", "r²SCAN single point, with a search for lower electronic states, in the DFT code, 3 runs (199 atoms): 762 to 1,041 s each on 32 vCPUs (AMD EPYC, Intel Xeon).", "r²SCAN single point, with a search for lower electronic states, in the DFT code, 3 runs (199 atoms): 1,507 to 2,531 s each on 16 vCPUs (AMD EPYC, Intel Xeon).", "PBEsol single point, with a search for lower electronic states, in the DFT code, 6 runs (198 to 199 atoms): 44 to 86 s each on one H100.", "RPBE single point, with a search for lower electronic states, in the DFT code, 6 runs (198 to 199 atoms): 32 to 207 s each on one H100."]}